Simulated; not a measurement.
{"formula": "CaLaPd5Sb2", "space_group": "P4/mmm", "property": "Mössbauer parameters", "of": {"nucleus": "121Sb"}, "method": {"name": "r²SCAN", "program": "dft", "known_error": "In our tests its isomer shifts missed 16 measured ones by 0.5 mm/s on average, and its quadrupole couplings missed 83 measured ones of various elements, three of them Sb's, by 10% in the median."}, "notes": ["The parameters are for atoms at rest. Velocities are for the γ ray of 37.13 keV. The coupling is eQVzz, for the ground level's tabulated quadrupole moment Q of −543 mb (Stone, IAEA, INDC(NDS)-0833, 2021).", "The isomer shift is against InSb, from the density at the nucleus by a straight line that is fitted to the measured shifts of 16 sites. In our tests that line put InSb itself at +0.47 mm/s, and not at zero. How well it ranks similar crystals hasn't been tested.", "Spin–orbit coupling is left out, which can move the gradients at and beside Sb. In our tests it moved some heavy elements' by next to nothing, and Bi's in Bi₂Se₃ by over half."], "structure": {"cell": {"a": 4.626, "c": 8.698}, "sites": [["Ca", "1a", 0, 0, 0], ["La", "1b", 0, 0, 0.5], ["Pd", "1c", 0.5, 0.5, 0], ["Pd", "4i", 0, 0.5, 0.2027], ["Sb", "2h", 0.5, 0.5, 0.3346]], "relaxed_in": "r²SCAN", "starting_structure": "a calculated one from the Alexandria database"}, "values": {"sites": {"Sb": {"isomer_shift_mm_per_s": 1.94, "quadrupole_coupling_mm_per_s": -9.32, "Vzz_1e21_V_per_m2": 21.3, "asymmetry": 0, "Vzz_axis": "along c (towards a neighbouring Sb)"}}}, "ground_state": {"method": "r²SCAN", "program": "dft", "energy_above_hull_meV_per_atom": 102, "magnetic_order": "none"}, "notes_on_the_results": {"notes": ["By Löwdin's projections, Sb's valence shell holds 1.49 s and 3.55 p electrons, of which the p orbital along the axis of Vzz holds 1.03 electrons, and the two across it 1.26 each on average. These counts move charge from anions to cations, so they compare only between sites with like neighbours, and to about 0.03 electron. In our tests such counts followed large changes of a gradient, but not always those of about 10%. In a few test crystals an s electron was worth about −19 mm/s of shift, and a p electron +1."]}, "run_times": {"this_property": ["r²SCAN single point with electric field gradients (9 atoms, 2,250 k-points): 15 s on 16 vCPUs (Intel Xeon).", "r²SCAN single point with electric field gradients (9 atoms, 980 k-points): 43 s on 4 vCPUs (Intel Xeon).", "r²SCAN single point (9 atoms, 486 k-points): 60 s on 4 vCPUs (Intel Xeon).", "Together these used 11 vCPU-minutes."]}}